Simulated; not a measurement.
{"formula": "Cs2Zn3SiP4", "space_group": "C222", "property": "relaxed structure and formation energy", "method": {"name": "r²SCAN", "program": "dft", "known_error": "On compounds other than oxides and halides in our tests, it missed measured formation enthalpies by 0.06 eV per atom and volumes by 1.6% on average. Its competing phases and elements may have used any of our builds. Put on one zero, their energies agreed within 0.13 meV per atom in nine of ten, but about one magnetic run in fifty ended in another state."}, "notes": ["A learned potential took the relaxation's first steps, and DFT finished it. No distortion of lower symmetry was looked for, except any that an order of spins or orbitals brings, so the crystal may be unstable against one.", "The hull is built from a list of measured and predicted phases of these elements, in the same method. Most of those were relaxed by a learned potential and then loosely by DFT, which in a few left the potential's cell as it was.", "A label such as Zn1 counts that element's sites, in the structure's order.", "Our list of phases has no other structure of this formula, so none was compared."], "values": {"formation_energy_eV_per_atom": -0.489, "energy_above_hull_meV_per_atom": 0, "cohesive_energy_eV_per_atom": 2.89, "band_gap_eV": 0.75, "gap_is_direct": false, "least_direct_gap_eV": 0.77, "density_g_per_cm3": 4.27, "volume_Å3_per_atom": 23.9, "magnetic_order": "none", "dimensions_of_bonding": 3, "is_polar": false, "nearest_neighbours_Å": {"Si–P": 2.31, "Zn–P": 2.43, "Cs–P": 3.61}, "neighbours": {"Cs": "8 P at 3.61 to 3.77 Å [CsP₈ cube]", "Zn1": "4 P at 2.43 Å, 2 Si at 2.82 Å and 2 Zn at 2.83 Å [ZnP₄ tetrahedron, angles 103 to 115°]", "Zn2": "4 P at 2.55 Å and 4 Zn (2 at 2.82 and 2 at 2.83 Å) [ZnP₄ tetrahedron, angles 107 to 115°]", "Zn3": "4 P at 2.43 Å, 2 Zn at 2.82 Å and 2 Si at 2.83 Å [ZnP₄ tetrahedron, angles 103 to 115°]", "Si": "4 P at 2.31 Å and 4 Zn (2 at 2.82 and 2 at 2.83 Å) [SiP₄ tetrahedron]", "P": "1 Si at 2.31 Å, 3 Zn (2 at 2.43 and 1 at 2.55 Å) and 4 Cs at 3.61 to 3.77 Å"}, "shortest_distances_of_other_pairs_Å": {"Cs–Cs": 3.93}, "lowest_mixture_of_other_formulas": [{"formula": "CsZn4P3", "space_group": "P4/mmm", "share_of_atoms": 0.533, "formation_energy_eV_per_atom": -0.419, "structure_is_from": "the Materials Project"}, {"formula": "Cs2SiP2", "space_group": "Ibam", "share_of_atoms": 0.333, "formation_energy_eV_per_atom": -0.622, "structure_is_from": "the Materials Project"}, {"formula": "ZnSiP2", "space_group": "I-42d", "share_of_atoms": 0.133, "formation_energy_eV_per_atom": -0.404, "structure_is_from": "the Materials Project"}], "energy_above_that_mixture_meV_per_atom": -4}, "structure": {"cell": {"a": 5.652, "b": 14.994, "c": 5.641}, "sites": [["Cs", "4k", 0.25, 0.25, 0.2417], ["Zn", "2a", 0, 0, 0], ["Zn", "2b", 0, 0.5, 0], ["Zn", "2c", 0.5, 0, 0.5], ["Si", "2d", 0, 0, 0.5], ["P", "8l", 0.2316, 0.092, 0.731]], "relaxed_in": "r²SCAN", "before_relaxation": {"source": "a calculated one, made by putting other elements into a structure from the Materials Project or the Crystallography Open Database and relaxing it with the learned potential PET-OMat", "space_group": "C222", "cell": {"a": 5.724, "b": 14.965, "c": 5.717}, "sites": [["Cs", "4k", 0.25, 0.25, 0.2424], ["Zn", "2a", 0, 0, 0], ["Zn", "2b", 0, 0.5, 0], ["Zn", "2c", 0.5, 0, 0.5], ["Si", "2d", 0, 0, 0.5], ["P", "8l", 0.2308, 0.0927, 0.7303]]}}, "notes_on_the_results": {"notes": ["Through their 4 P, Zn1 and Zn3 each share edges with 2 Zn and 2 Si, and corners with 4 Zn (Zn–P–Zn 110°). Through its 4 P, Zn2 shares edges with 4 Zn, and corners with 4 Si. Through its 4 P, Si shares edges with 4 Zn, and corners with 4 Zn. That count leaves out Cs.", "The formation energy is relative to bcc Cs, hcp Zn, diamond Si and black P (measured enthalpies usually start from red P or else from white P, which lies higher).", "The relaxed crystal is itself among the listed phases, one from our own calculations.", "No moments survive from a start with parallel spins.", "The band gap is indirect, from Γ to the zone-boundary point k = (0, 1, 0). The least direct gap lies at Γ. Here k is in the reciprocal axes of the conventional cell.", "At its size, the gap in r²SCAN is typically 20 to 40% too narrow, by our tests, and can be under half the real one."]}, "run_times": {"relaxation_and_ground_state": ["r²SCAN single point, 3 runs (10 atoms): from 21 s (36 k-points, spin-polarised) to 24 s (160 k-points) on 4 vCPUs (Intel Xeon), summing to 67 s.", "r²SCAN relaxation (10 atoms, 72 k-points, 5 steps): 22 s on 4 vCPUs (Intel Xeon).", "r²SCAN single point with band energies (10 atoms, 120 k-points, bands at 104 k-points): 10 s on 16 vCPUs (Intel Xeon).", "r²SCAN single point with band energies (10 atoms, 120 k-points, bands at 8 k-points): 19 s on 4 vCPUs (Intel Xeon).", "Together these used 9.9 vCPU-minutes."]}}